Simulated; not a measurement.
{"formula": "SmEr3S6", "space_group": "P2_1/m", "property": "band gap", "method": {"name": "HSE06, without phonons or spin–orbit coupling", "program": "our DFT code", "known_error": "In our tests on six semiconductors with 4f electrons in the core, HSE06's gap was narrower than the measured one, mostly an edge of absorption, by 0.35 eV on average and by up to 0.6."}, "notes": ["Real 4f levels can lie within the gap, and absorb light below it.", "The remaining notes are on the crystal's structure and ground state.", "Sm and Er are calculated as trivalent, with their 4f electrons held in the core, so those moments and levels are left out. Their PAW files are pslibrary's, regenerated with an added f projector that was set by agreement with VASP.", "Sm's empty 4f level may really lie below the conduction band, and narrow the gap."], "structure": {"cell": {"a": 10.965, "b": 3.933, "c": 11.23, "beta": 108.84}, "sites": [["Sm", "2e", 0.0475, 0.25, 0.1938], ["Er", "2e", 0.1613, 0.25, 0.5858], ["Er", "2e", 0.4384, 0.25, 0.3324], ["Er", "2e", 0.681, 0.25, 0.0023], ["S", "2e", 0.1159, 0.25, 0.9633], ["S", "2e", 0.3955, 0.25, 0.56], ["S", "2e", 0.4775, 0.25, 0.1122], ["S", "2e", 0.738, 0.25, 0.7733], ["S", "2e", 0.8046, 0.25, 0.2511], ["S", "2e", 0.9183, 0.25, 0.5949]], "relaxed_in": "r²SCAN", "starting_structure": "a calculated one from the Materials Project"}, "values": {"band_gap_eV": 1.83, "gap_type": "direct", "valence_top_at": "Γ", "conduction_bottom_at": "Γ", "least_direct_gap_eV": 1.83}, "ground_state": {"method": "r²SCAN", "program": "our DFT code", "energy_above_hull_meV_per_atom": 0, "band_gap_eV": 1.36, "magnetic_order_without_4f_moments": "none"}, "run_times": {"this_property": ["Our DFT code, HSE06 single point with band energies (20 atoms, 48 k-points, bands at 2 k-points): 4.1 min on 32 vCPUs (AMD EPYC)."]}}